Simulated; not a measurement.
{"formula": "Cu2Se3S", "space_group": "Pm", "property": "band gap", "method": {"name": "HSE06, without phonons or spin–orbit coupling", "program": "dft", "known_error": "In our tests HSE06 closed several narrow gaps, of up to 0.3 eV, and an optical one of 0.75 eV. A zero can also be false where the real crystal has a lower symmetry."}, "notes": ["The calculation keeps the crystal's symmetry, so it could miss a gap that needs orbitals or charges to order, or atoms to pair."], "structure": {"cell": {"a": 4.94, "b": 3.724, "c": 6.126, "beta": 89.94}, "sites": [["Cu", "1a", 0, 0, 0], ["Cu", "1b", 0.4728, 0.5, 0.4776], ["Se", "1a", 0.1667, 0, 0.6044], ["Se", "1a", 0.7932, 0, 0.3736], ["Se", "1b", 0.6597, 0.5, 0.8827], ["S", "1b", 0.3018, 0.5, 0.097]], "relaxed_in": "r²SCAN", "starting_structure": "a calculated one from the Open Quantum Materials Database"}, "values": {"band_gap_eV": 0.0}, "ground_state": {"method": "r²SCAN", "program": "dft", "energy_above_hull_meV_per_atom": 34, "band_gap_eV": 0.0, "magnetic_order": "none"}, "run_times": {"this_property": ["HSE06 single point with band energies (6 atoms, 144 k-points, bands at 5 k-points): 31 s on 16 vCPUs (AMD EPYC).", "HSE06 single point (6 atoms, 144 k-points): 20 s on 16 vCPUs (AMD EPYC).", "Together these used 14 vCPU-minutes."]}}